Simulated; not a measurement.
{"formula": "Ce2PuI6", "space_group": "C2/m", "property": "magnetic ordering temperature, exchange couplings and magnons", "method": {"name": "r²SCAN linear response, with a classical Monte Carlo", "program": "The DFT code and UppASD 6.0.2", "known_error": "Our tests had too few crystals with such spins to give its error, but a weak ferromagnet's temperature can be over ten times too high."}, "notes": ["These values belong to the calculated collinear order, which may well not be the real one, and another order would have others.", "Because of the f moments of Ce and Pu, none of the figures below is given as a value.", "The spins are turned slightly, with all the electrons free to relax, and the energy is mapped on E = −Σ J e·e over pairs of unit vectors, so a positive J favours parallel spins.", "The response is on a k-mesh of 288 points, with 102 empty bands and a smearing of 0.1 eV.", "The Curie–Weiss temperature is much rougher than an ordering temperature, and can have the wrong sign where couplings compete.", "The remaining notes are on the crystal's structure and ground state.", "r²SCAN leaves the 4f electron of trivalent Ce at the Fermi level, which can make an insulator a metal. A partly filled 4f shell has several states in r²SCAN, and a calculation can end in one that is up to 0.1 eV per atom above the lowest.", "A partly filled 5f shell has several states in r²SCAN, and a calculation can end in one that is up to 0.1 eV per atom above the lowest, with another gap and another ranking of the magnetic orders. In our tests, r²SCAN's volumes for metals with moments on plutonium ran from 6% too small to 10% too large.", "The ground state's moments on plutonium are the spins alone, without the orbital moments that spin–orbit coupling brings. The real moments on plutonium, and their order, may be quite different, and in many such metals they vanish.", "DFT can miss strong correlation in the 5f bands of plutonium, so the real states at the Fermi level may be quite different.", "The ground state's two gaps alone don't show whether spin–orbit coupling has inverted the bands.", "Without a U, r²SCAN+rVV10 can turn an insulating oxide or halide with moments into a metal.", "r²SCAN+rVV10 can give a metal moments that are too large, or that the real one lacks, and can choose the wrong order."], "caution": "Some of these results are doubtful; see the notes after them.", "values": {"curie_temperature_K": null}, "structure": {"cell": {"a": 16.756, "b": 4.28, "c": 10.566, "beta": 107.08}, "sites": [["Ce", "4i", 0.317, 0, 0.6398], ["Pu", "2a", 0, 0, 0], ["I", "4i", 0.0294, 0, 0.3111], ["I", "4i", 0.3235, 0, 0.3396], ["I", "4i", 0.3553, 0, 0.965]], "relaxed_in": "r²SCAN+rVV10", "starting_structure": "a calculated one from the Alexandria database"}, "ground_state": {"method": "r²SCAN+rVV10", "program": "dft", "energy_above_hull_meV_per_atom": 22, "magnetic_order": "ferromagnetic", "kind_of_order_is_decided_in_this_method": false}, "notes_on_the_results": {"notes": ["An oxide or a halide without a gap is often a false metal, whose couplings can be far from the real crystal's.", "In this calculation it is a metal. Its spins are Ce 2.07 and Pu 5.86 μB, with what they induce around them. Spin–orbit coupling is left out, and the functional describes the f moments of Ce and Pu badly, so what follows may be far from the truth.", "The chief couplings in meV, each with the first atom's number of such neighbours: Ce–Ce +50.3 (2 at 3.80 Å), +13.6 (2 at 4.28 Å); Pu–Pu +20.0 (2 at 4.28 Å); Ce–Pu +6.3 (2 at 4.65 Å), +0.04 (2 at 8.48 Å).", "All of one atom's couplings add up to: Ce +136, Pu +65.3 meV. The model fades them out between 7 and 14 Å, and each sum is of the faded ones, though the chief couplings are given whole.", "In the model this order is stable against every small turn, so no spiral, canting or other order lies lower.", "In a classical Monte Carlo (UppASD) it orders at 156 K, against 495 K in mean field. In one direction its order has next to no stiffness, since its layers or chains are hardly coupled or since couplings cancel, and a lone layer or chain of such spins never quite orders. So the Monte Carlo's figure is only an estimate: the temperature at which the order spreads across the finite sample that was simulated, or across one of its layers. Whether and where the real crystal orders would depend on its anisotropy and on quantum fluctuations, which are left out. The Curie–Weiss temperature is +279 K.", "Magnons, by UppASD's linear spin-wave theory without anisotropy: their band is 204 meV wide, and the stiffness D of ħω = Dq² is 67 meV Å², the geometric mean of three principal values that run from 9.5 to 280. That is an exchange stiffness A of 0.75 pJ/m. The higher magnons would be broadened by the electrons' spin flips.", "The remaining notes are on the crystal's structure and ground state.", "One compound that might be among its lowest competing phases, CePu₃I₈ (from Alexandria, space group C2/m, with 12 atoms in its primitive cell), went uncalculated, so the energy above the hull may be too low.", "The magnetic order is undecided, since the states that were compared may fill their orbitals differently."]}, "run_times": {"this_property": ["r²SCAN single point (9 atoms, 60 k-points, spin-polarised, light settings): 3.9 min on 4 vCPUs (Intel Xeon).", "r²SCAN single point with exchange couplings (9 atoms, 288 k-points, spin-polarised): 43 min on 32 vCPUs (Intel Xeon).", "UppASD, classical Heisenberg Monte Carlo temperature scan with the model's ground state and spin waves (3 spins and 145 couplings per cell, supercells of some thousands of spins): 33 s on 16 vCPUs (AMD EPYC).", "Together these used 24 vCPU-hours."]}}